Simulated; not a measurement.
{"formula": "Na2HPO3", "space_group": "P2_1/c", "property": "infrared spectrum", "method": {"name": "r²SCAN, from the harmonic vibrations at Γ and the Born charges", "program": "dft", "known_error": "In our tests of r²SCAN on 200 measured infrared and Raman lines of 41 crystals, half of the frequencies were within 1.6% and nine in ten within 7%, soft ones worst, but no intensity was compared with a measurement."}, "notes": ["By symmetry, the optical modes are 21Ag + 21Bg, seen in Raman spectra alone; and 20Au + 19Bu, seen in infrared spectra alone.", "Only a few kinds of bond are examined in naming a mode's motion, so it may also stretch others.", "The lines are at their harmonic, transverse frequencies. Stability away from Γ wasn't calculated. Intensities are areas, averaged over directions and for a mole of the formula as it's written. A relative one has the largest as 100, and is null where symmetry forbids the line. Brackets give the direction of the field that is absorbed. Only the main shares of the kinetic energy are given.", "The remaining notes are on the crystal's structure and ground state.", "The gap in r²SCAN is typically 20 to 30% too narrow, by our tests."], "caution": "Some of these results are doubtful; see the notes after them.", "structure": {"cell": {"a": 4.987, "b": 6.92, "c": 10.723, "beta": 115.47}, "sites": [["Na", "4e", 0.0258, 0.0615, 0.2552], ["Na", "4e", 0.381, 0.1957, 0.6056], ["H", "4e", 0.4246, 0.5692, 0.5864], ["P", "4e", 0.2573, 0.7383, 0.5729], ["O", "4e", 0.0117, 0.1851, 0.9017], ["O", "4e", 0.1694, 0.6902, 0.9252], ["O", "4e", 0.4631, 0.6232, 0.1846]], "relaxed_in": "r²SCAN", "starting_structure": "a calculated one from the Materials Project"}, "values": {"infrared_active_lines": 39, "strongest_line_cm-1": 1085, "its_intensity_km_per_mol": 582, "total_intensity_km_per_mol": 2626, "highest_polar_longitudinal_frequency_cm-1": 2428, "lines": [{"frequency_cm-1": 50, "symmetry": "Ag", "relative_intensity": null, "raman_active": true, "kinetic_energy": "Na 52%, O 44%"}, {"frequency_cm-1": 86, "symmetry": "Au (∥ b)", "relative_intensity": 0, "raman_active": false, "kinetic_energy": "O 46%, P 30%, Na 23%", "motion": "shifts HPO₃ groups"}, {"frequency_cm-1": 89, "symmetry": "Bg", "relative_intensity": null, "raman_active": true, "kinetic_energy": "O 54%, Na 40%"}, {"frequency_cm-1": 104, "symmetry": "Ag", "relative_intensity": null, "raman_active": true, "kinetic_energy": "O 47%, Na 28%, P 24%", "motion": "shifts HPO₃ groups"}, {"frequency_cm-1": 108, "symmetry": "Bu (⊥ b)", "relative_intensity": 0, "raman_active": false, "kinetic_energy": "O 44%, P 32%, Na 23%", "motion": "shifts HPO₃ groups"}, {"frequency_cm-1": 113, "symmetry": "Bg", "relative_intensity": null, "raman_active": true, "kinetic_energy": "O 39%, Na 30%, P 29%", "motion": "shifts HPO₃ groups"}, {"frequency_cm-1": 115, "symmetry": "Ag", "relative_intensity": null, "raman_active": true, "kinetic_energy": "O 36%, Na 34%, P 29%", "motion": "shifts HPO₃ groups"}, {"frequency_cm-1": 122, "symmetry": "Bg", "relative_intensity": null, "raman_active": true, "kinetic_energy": "Na 40%, O 35%, P 23%"}, {"frequency_cm-1": 130, "symmetry": "Au (∥ b)", "relative_intensity": 3, "raman_active": false, "kinetic_energy": "Na 57%, O 39%"}, {"frequency_cm-1": 134, "symmetry": "Ag", "relative_intensity": null, "raman_active": true, "kinetic_energy": "Na 52%, O 36%"}, {"frequency_cm-1": 143, "symmetry": "Au (∥ b)", "relative_intensity": 0, "raman_active": false, "kinetic_energy": "Na 64%, O 32%"}, {"frequency_cm-1": 151, "symmetry": "Ag", "relative_intensity": null, "raman_active": true, "kinetic_energy": "O 38%, Na 37%, P 24%"}, {"frequency_cm-1": 152, "symmetry": "Bg", "relative_intensity": null, "raman_active": true, "kinetic_energy": "Na 53%, O 40%"}, {"frequency_cm-1": 160, "symmetry": "Bg", "relative_intensity": null, "raman_active": true, "kinetic_energy": "Na 52%, O 41%"}, {"frequency_cm-1": 165, "symmetry": "Bu (⊥ b)", "relative_intensity": 14, "raman_active": false, "kinetic_energy": "Na 60%, O 29%"}, {"frequency_cm-1": 165, "symmetry": "Au (∥ b)", "relative_intensity": 3, "raman_active": false, "kinetic_energy": "Na 73%, O 23%"}, {"frequency_cm-1": 168, "symmetry": "Ag", "relative_intensity": null, "raman_active": true, "kinetic_energy": "Na 83%, O 16%"}, {"frequency_cm-1": 172, "symmetry": "Ag", "relative_intensity": null, "raman_active": true, "kinetic_energy": "O 54%, Na 40%"}, {"frequency_cm-1": 173, "symmetry": "Au (∥ b)", "relative_intensity": 0, "raman_active": false, "kinetic_energy": "Na 60%, O 28%"}, {"frequency_cm-1": 175, "symmetry": "Bu (⊥ b)", "relative_intensity": 6, "raman_active": false, "kinetic_energy": "Na 61%, O 36%"}, {"frequency_cm-1": 175, "symmetry": "Bg", "relative_intensity": null, "raman_active": true, "kinetic_energy": "O 36%, Na 36%, P 26%"}, {"frequency_cm-1": 186, "symmetry": "Au (∥ b)", "relative_intensity": 0, "raman_active": false, "kinetic_energy": "Na 51%, O 32%, P 16%"}, {"frequency_cm-1": 186, "symmetry": "Bu (⊥ b)", "relative_intensity": 3, "raman_active": false, "kinetic_energy": "O 74%, Na 24%", "motion": "turns HPO₃ groups"}, {"frequency_cm-1": 191, "symmetry": "Au (∥ b)", "relative_intensity": 5, "raman_active": false, "kinetic_energy": "O 64%, Na 21%", "motion": "turns HPO₃ groups"}, {"frequency_cm-1": 192, "symmetry": "Ag", "relative_intensity": null, "raman_active": true, "kinetic_energy": "O 50%, Na 44%"}, {"frequency_cm-1": 193, "symmetry": "Bu (⊥ b)", "relative_intensity": 2, "raman_active": false, "kinetic_energy": "Na 75%, O 20%"}, {"frequency_cm-1": 196, "symmetry": "Bg", "relative_intensity": null, "raman_active": true, "kinetic_energy": "O 66%, Na 21%"}, {"frequency_cm-1": 197, "symmetry": "Ag", "relative_intensity": null, "raman_active": true, "kinetic_energy": "Na 63%, O 30%"}, {"frequency_cm-1": 198, "symmetry": "Au (∥ b)", "relative_intensity": 0, "raman_active": false, "kinetic_energy": "Na 57%, O 38%"}, {"frequency_cm-1": 201, "symmetry": "Bu (⊥ b)", "relative_intensity": 6, "raman_active": false, "kinetic_energy": "Na 55%, O 36%"}, {"frequency_cm-1": 207, "symmetry": "Bg", "relative_intensity": null, "raman_active": true, "kinetic_energy": "Na 83%"}, {"frequency_cm-1": 212, "symmetry": "Bg", "relative_intensity": null, "raman_active": true, "kinetic_energy": "Na 68%, O 29%"}, {"frequency_cm-1": 214, "symmetry": "Bu (⊥ b)", "relative_intensity": 9, "raman_active": false, "kinetic_energy": "Na 50%, O 49%"}, {"frequency_cm-1": 223, "symmetry": "Bg", "relative_intensity": null, "raman_active": true, "kinetic_energy": "O 51%, Na 39%"}, {"frequency_cm-1": 228, "symmetry": "Bu (⊥ b)", "relative_intensity": 3, "raman_active": false, "kinetic_energy": "O 48%, Na 43%"}, {"frequency_cm-1": 231, "symmetry": "Ag", "relative_intensity": null, "raman_active": true, "kinetic_energy": "Na 57%, O 36%"}, {"frequency_cm-1": 233, "symmetry": "Au (∥ b)", "relative_intensity": 9, "raman_active": false, "kinetic_energy": "Na 50%, O 42%"}, {"frequency_cm-1": 241, "symmetry": "Au (∥ b)", "relative_intensity": 0, "raman_active": false, "kinetic_energy": "O 50%, Na 45%"}, {"frequency_cm-1": 249, "symmetry": "Ag", "relative_intensity": null, "raman_active": true, "kinetic_energy": "Na 57%, O 36%"}, {"frequency_cm-1": 258, "symmetry": "Bu (⊥ b)", "relative_intensity": 5, "raman_active": false, "kinetic_energy": "Na 61%, O 31%"}, {"frequency_cm-1": 265, "symmetry": "Au (∥ b)", "relative_intensity": 4, "raman_active": false, "kinetic_energy": "Na 60%, O 30%"}, {"frequency_cm-1": 267, "symmetry": "Bg", "relative_intensity": null, "raman_active": true, "kinetic_energy": "Na 68%, O 26%"}, {"frequency_cm-1": 268, "symmetry": "Bu (⊥ b)", "relative_intensity": 13, "raman_active": false, "kinetic_energy": "Na 72%, O 21%"}, {"frequency_cm-1": 271, "symmetry": "Ag", "relative_intensity": null, "raman_active": true, "kinetic_energy": "Na 53%, O 39%"}, {"frequency_cm-1": 282, "symmetry": "Bg", "relative_intensity": null, "raman_active": true, "kinetic_energy": "Na 65%, O 31%"}, {"frequency_cm-1": 460, "symmetry": "Au (∥ b)", "relative_intensity": 3, "raman_active": false, "kinetic_energy": "O 85%", "motion": "bends HPO₃ groups"}, {"frequency_cm-1": 468, "symmetry": "Bu (⊥ b)", "relative_intensity": 4, "raman_active": false, "kinetic_energy": "O 86%", "motion": "bends HPO₃ groups"}, {"frequency_cm-1": 471, "symmetry": "Ag", "relative_intensity": null, "raman_active": true, "kinetic_energy": "O 86%", "motion": "bends HPO₃ groups"}, {"frequency_cm-1": 478, "symmetry": "Bg", "relative_intensity": null, "raman_active": true, "kinetic_energy": "O 84%", "motion": "bends HPO₃ groups"}, {"frequency_cm-1": 493, "symmetry": "Ag", "relative_intensity": null, "raman_active": true, "kinetic_energy": "O 84%", "motion": "bends HPO₃ groups"}, {"frequency_cm-1": 494, "symmetry": "Bu (⊥ b)", "relative_intensity": 8, "raman_active": false, "kinetic_energy": "O 84%", "motion": "bends HPO₃ groups"}, {"frequency_cm-1": 498, "symmetry": "Au (∥ b)", "relative_intensity": 1, "raman_active": false, "kinetic_energy": "O 86%", "motion": "bends HPO₃ groups"}, {"frequency_cm-1": 499, "symmetry": "Bg", "relative_intensity": null, "raman_active": true, "kinetic_energy": "O 86%", "motion": "bends HPO₃ groups"}, {"frequency_cm-1": 569, "symmetry": "Au (∥ b)", "relative_intensity": 22, "raman_active": false, "kinetic_energy": "O 54%, P 45%", "motion": "bends HPO₃ groups"}, {"frequency_cm-1": 571, "symmetry": "Bu (⊥ b)", "relative_intensity": 10, "raman_active": false, "kinetic_energy": "O 54%, P 45%", "motion": "bends HPO₃ groups"}, {"frequency_cm-1": 589, "symmetry": "Ag", "relative_intensity": null, "raman_active": true, "kinetic_energy": "O 57%, P 42%", "motion": "bends HPO₃ groups"}, {"frequency_cm-1": 597, "symmetry": "Bg", "relative_intensity": null, "raman_active": true, "kinetic_energy": "O 58%, P 39%", "motion": "bends HPO₃ groups"}, {"frequency_cm-1": 963, "symmetry": "Au (∥ b)", "relative_intensity": 25, "raman_active": false, "kinetic_energy": "O 87%", "motion": "stretches P–O symmetrically"}, {"frequency_cm-1": 971, "symmetry": "Ag", "relative_intensity": null, "raman_active": true, "kinetic_energy": "O 87%", "motion": "stretches P–O symmetrically"}, {"frequency_cm-1": 974, "symmetry": "Bu (⊥ b)", "relative_intensity": 3, "raman_active": false, "kinetic_energy": "O 87%", "motion": "stretches P–O symmetrically"}, {"frequency_cm-1": 979, "symmetry": "Bg", "relative_intensity": null, "raman_active": true, "kinetic_energy": "O 86%", "motion": "stretches P–O symmetrically"}, {"frequency_cm-1": 1021, "symmetry": "Bu (⊥ b)", "relative_intensity": 2, "raman_active": false, "kinetic_energy": "H 91%", "motion": "bends HPO₃ groups"}, {"frequency_cm-1": 1023, "symmetry": "Bg", "relative_intensity": null, "raman_active": true, "kinetic_energy": "H 88%", "motion": "bends HPO₃ groups"}, {"frequency_cm-1": 1023, "symmetry": "Au (∥ b)", "relative_intensity": 0, "raman_active": false, "kinetic_energy": "H 90%", "motion": "bends HPO₃ groups"}, {"frequency_cm-1": 1024, "symmetry": "Ag", "relative_intensity": null, "raman_active": true, "kinetic_energy": "H 90%", "motion": "bends HPO₃ groups"}, {"frequency_cm-1": 1033, "symmetry": "Au (∥ b)", "relative_intensity": 0, "raman_active": false, "kinetic_energy": "H 88%", "motion": "bends HPO₃ groups"}, {"frequency_cm-1": 1034, "symmetry": "Bu (⊥ b)", "relative_intensity": 3, "raman_active": false, "kinetic_energy": "H 91%", "motion": "bends HPO₃ groups"}, {"frequency_cm-1": 1037, "symmetry": "Ag", "relative_intensity": null, "raman_active": true, "kinetic_energy": "H 91%", "motion": "bends HPO₃ groups"}, {"frequency_cm-1": 1040, "symmetry": "Bg", "relative_intensity": null, "raman_active": true, "kinetic_energy": "H 91%", "motion": "bends HPO₃ groups"}, {"frequency_cm-1": 1074, "symmetry": "Ag", "relative_intensity": null, "raman_active": true, "kinetic_energy": "O 54%, P 45%", "motion": "stretches P–O antisymmetrically"}, {"frequency_cm-1": 1085, "symmetry": "Bu (⊥ b)", "relative_intensity": 100, "raman_active": false, "kinetic_energy": "O 55%, P 44%", "motion": "stretches P–O antisymmetrically"}, {"frequency_cm-1": 1090, "symmetry": "Au (∥ b)", "relative_intensity": 30, "raman_active": false, "kinetic_energy": "O 55%, P 44%", "motion": "stretches P–O antisymmetrically"}, {"frequency_cm-1": 1091, "symmetry": "Ag", "relative_intensity": null, "raman_active": true, "kinetic_energy": "O 53%, P 45%", "motion": "stretches P–O antisymmetrically"}, {"frequency_cm-1": 1092, "symmetry": "Bg", "relative_intensity": null, "raman_active": true, "kinetic_energy": "O 54%, P 45%", "motion": "stretches P–O antisymmetrically"}, {"frequency_cm-1": 1093, "symmetry": "Bu (⊥ b)", "relative_intensity": 99, "raman_active": false, "kinetic_energy": "O 53%, P 45%", "motion": "stretches P–O antisymmetrically"}, {"frequency_cm-1": 1109, "symmetry": "Bg", "relative_intensity": null, "raman_active": true, "kinetic_energy": "O 53%, P 45%", "motion": "stretches P–O antisymmetrically"}, {"frequency_cm-1": 1159, "symmetry": "Au (∥ b)", "relative_intensity": 0, "raman_active": false, "kinetic_energy": "O 51%, P 45%", "motion": "stretches P–O antisymmetrically"}, {"frequency_cm-1": 2416, "symmetry": "Au (∥ b)", "relative_intensity": 38, "raman_active": false, "kinetic_energy": "H 97%", "motion": "stretches P–H"}, {"frequency_cm-1": 2422, "symmetry": "Bu (⊥ b)", "relative_intensity": 16, "raman_active": false, "kinetic_energy": "H 97%", "motion": "stretches P–H"}, {"frequency_cm-1": 2426, "symmetry": "Ag", "relative_intensity": null, "raman_active": true, "kinetic_energy": "H 97%", "motion": "stretches P–H"}, {"frequency_cm-1": 2431, "symmetry": "Bg", "relative_intensity": null, "raman_active": true, "kinetic_energy": "H 97%", "motion": "stretches P–H"}]}, "ground_state": {"method": "r²SCAN", "program": "dft", "energy_above_hull_meV_per_atom": 0, "magnetic_order": "none"}, "notes_on_the_results": {"notes": ["The second strongest line, at 1093 cm⁻¹, is 99% as strong as the strongest, so a small error could make them change places.", "The Born charges, as means over directions and each element's atoms, are 1.08 for Na, −0.31 for H, 2.59 for P and −1.48 for O. A line's dipole needn't follow from the mean Born charges, since their principal values run from 2.03 to 2.93 for P and from −2.24 to −1.11 for O."]}, "run_times": {"this_property": ["r²SCAN DFPT Γ-point phonons, permittivity and Born charges with their ground state (28 atoms, 30 k-points, further k-points of its own for the field's response): 37 s on 16 vCPUs (AMD EPYC)."]}}